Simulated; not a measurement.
{"formula": "Ta2Ni3B2", "space_group": "Cmmm", "property": "optical response and colour of a metal", "method": {"name": "r²SCAN", "program": "dft", "known_error": "In our tests on 21 metals, its reflectance near 633 nm missed the measured one by 4 percentage points in the median, but by 19 to 28 in copper, TiN and AuAl₂, and in an earlier test by 38 in VN."}, "notes": ["The spectrum is that of independent particles, without local fields or spin–orbit coupling. The free electrons' damping isn't calculated, but taken as 0.1 eV. The transitions between bands are smeared by 0.1 eV, and their lifetimes, which would smooth peaks and dips, are left out.", "A reflectance is a flat surface's at normal incidence, and the colour is that of its mirror reflection in daylight. They and ε are means over polarisations. The film is free-standing and has that mean ε, and the sunlight is AM1.5G. The sphere is far smaller than the wavelength, and a value for a range is a mean over photon energy.", "The lowest plasmon is taken as the first energy at which ε₁ rises through zero with an ε₂ under 2, or under 5 if that zero is sharp. The strongest peak of energy loss can lie far higher. Over 8 eV ε₁ often grazes zero, so the plasmon can be many eV wide, and another zero could have counted. Its energy hasn't been tested against measurement."], "values": {"unscreened_plasma_energy_of_free_electrons_eV": 3.42, "least_unscreened_plasma_energy_over_polarisations_eV": 1.91, "polarisation_of_plasmon_and_onset": "along c", "lowest_plasmon_eV": 20.62, "interband_onset_eV": null, "reflectance_percent": {"450 nm": 52, "550 nm": 54, "633 nm": 59, "650 nm": 60}, "permittivity_at_633_nm": {"ε1": -1.4, "ε2": 25}, "interband_ε2": {"0.5 eV": 73, "0.75 eV": 52, "1 eV": 45, "1.25 eV": 37, "1.5 eV": 33, "2 eV": 24, "3 eV": 17, "5 eV": 9.1}, "plasmonic_quality_−ε1/ε2_at_633_nm": 0.06, "colour_CIELAB": {"L*": 79, "a*": 3, "b*": 3, "C*": 4}, "sunlight_absorbed_by_an_opaque_piece_percent": 40, "daylight_through_a_10_nm_film_percent": 21, "width_of_hyperbolic_range_eV": 0.0, "absorption_of_a_small_sphere_in_water_um2_per_um3": {"400 to 700 nm": 13, "700 to 1350 nm": 3.8}, "mean_interband_ε2_from_800_to_2500_nm": 45}, "structure": {"cell": {"a": 3.033, "b": 15.52, "c": 3.264}, "sites": [["Ta", "4i", 0, 0.1664, 0], ["Ni", "2a", 0, 0, 0], ["Ni", "4j", 0, 0.4235, 0.5], ["B", "4j", 0, 0.2802, 0.5]], "relaxed_in": "r²SCAN", "starting_structure": "a calculated one from the Alexandria database"}, "ground_state": {"method": "r²SCAN", "program": "dft", "energy_above_hull_meV_per_atom": 111, "magnetic_order": "none"}, "notes_on_the_results": {"notes": ["The free electrons' plasma energy is 3.42 eV (3.7 along a, 1.9 along b and 4.2 along c). The plasmon is given for light polarised along c, where the crystal conducts best. That polarisation's ε₁ first rises through zero at 2.29 eV, but with an ε₂ of 15 that is too damped to count as a plasmon. The lowest zero that is sharp, or has little loss, is the plasmon at 20.62 eV.", "For light polarised along c, the ε₂ of the transitions between bands is already over 1 at 0.3 eV, the lowest energy that is looked at, so no onset is given. A clear window, in which it stays under 1 just above the plasmon, is looked for only where the plasmon lies under 5 eV.", "At 633 nm, by axis, ε is −4.5 + 21i along a, 5.8 + 35i along b and −5.3 + 18i along c.", "The absorption of a small sphere of it in water has no strong, clear peak between 0.5 and 5 eV, but rises to 57 μm² per μm³ by 5 eV. The sphere's plasmon needs ε₁ near −3.5 and a small ε₂.", "From 0.3 eV, the lowest energy that is looked at, to 3.99 eV, ε₁ is negative for one polarisation and positive for another, and that is the widest of several such stretches. But to count as hyperbolic it has to be larger in size than ε₂ in both, and no such range is 0.05 eV wide. Within that stretch it comes nearest at 0.30 eV, where ε is −94 + 193i along a, 40 + 52i along b and −118 + 173i along c."]}, "run_times": {"this_property": ["r²SCAN single point with independent-particle optics (7 atoms, 720 k-points, 360-point k-mesh for the optics, 96 bands, k·p interpolation between the k-points): 75 s on 4 vCPUs (AMD EPYC)."]}}